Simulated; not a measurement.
{"formula": "Cs2NpO2Cl4", "space_group": "C2/m", "property": "magnetic ground state among collinear orders", "method": {"name": "r²SCAN+rVV10", "program": "dft", "known_error": "On compounds of Ce, Yb and the actinides in our tests, it told rightly whether a magnet has a net moment or is an antiferromagnet in 29 of 41, and gave moments to 30 of 43 that have no magnetic order."}, "notes": ["The moments are spins alone, and a site's is that within a sphere whose radius is about 0.4 of its atom's shortest bond.", "The values with spin–orbit coupling rest on a further run, with no atom moved and the spins started along c. All the others leave it out. A small change in an actinide's spin doesn't show that the coupling matters little.", "A partly filled 5f shell has several states in r²SCAN, and a calculation can end in one that is up to 0.1 eV per atom above the lowest, with another gap and another ranking of the magnetic orders.", "The moments on neptunium are the spins alone, without the orbital moment, which opposes the spin and is usually as large or larger. The real moments on neptunium, and their order, may be quite different, or they may vanish.", "r²SCAN puts the filled 5f levels of neptunium too high and the empty ones too low, so the real gap may be much wider than r²SCAN's, as it was by 1.5 to 2 eV in our tests of three dioxides.", "With spin–orbit coupling a gap in r²SCAN+rVV10 is usually too narrow, so it needn't be nearer the real one than the gap without."], "caution": "Some of these results are doubtful; see the notes after them.", "structure": {"cell": {"a": 11.788, "b": 7.533, "c": 5.805, "beta": 101.37}, "sites": [["Cs", "4i", 0.3333, 0, 0.6759], ["Np", "2a", 0, 0, 0], ["O", "4i", 0.1198, 0, 0.236], ["Cl", "8j", 0.1003, 0.2533, 0.7947]], "relaxed_in": "r²SCAN+rVV10", "starting_structure": "a calculated one from the Alexandria database"}, "values": {"magnetic_order": "ferromagnetic", "kind_of_order_is_decided_in_this_method": false, "net_moment_μB_per_formula_unit": 1.0, "magnetisation_T": 0.046, "site_moments_μB": {"Np": 0.82, "O": -0.04}, "with_spin_orbit": {"sizes_of_spin_moments_μB": {"Np": 0.75}, "net_spin_moment_μB_per_formula_unit": 0.93}, "without_it_on_the_same_k_points": {"sizes_of_spin_moments_μB": {"Np": 0.82}, "net_spin_moment_μB_per_formula_unit": 1.0}, "list_of_orders": [{"order": "spins opposed in none of the Np–Np pairs at 5.81 Å and half at 6.99 Å", "energy_meV_per_magnetic_atom": -0.1}, {"order": "spins opposed in all of the Np–Np pairs at 5.81 Å and half at 6.99 Å", "energy_meV_per_magnetic_atom": -0.1}, {"order": "spins opposed in none of the Np–Np pairs at 5.81 Å and all at 6.99 Å", "energy_meV_per_magnetic_atom": 0.0}, {"order": "spins opposed in all of the Np–Np pairs at 5.81 Å and all at 6.99 Å", "energy_meV_per_magnetic_atom": 0.0}, {"order": "parallel spins", "energy_meV_per_magnetic_atom": 0}]}, "ground_state": {"method": "r²SCAN+rVV10", "program": "dft", "energy_above_hull_meV_per_atom": 0}, "notes_on_the_results": {"notes": ["By their coarse meshes of k-points, the list's energies can be several meV off.", "The lowest orders that were compared lie within 1 meV per magnetic atom of each other, so in this method the crystal would order only below about 10 K, if at all, unless other pairs of spins couple more strongly.", "The magnetic order is undecided, since the lowest states are too close to rank with confidence. One of them has opposed spins and no net moment, and the values are for another.", "No state is clearly lower than this one, of those found from seven collinear starts. The list's distances and energies, per Np, are from rougher runs with fewer k-points, on the structure relaxed from parallel spins. With the full k-points, and relaxed only where that promised a gain, the best other state lies 0.1 meV per Np lower. That is so slight that parallel spins are shown by convention. The gap depends on the order: in r²SCAN+rVV10 and on the same k-points, another state, with opposed spins and no net moment, has a gap that is 0.07 eV wider. The list leaves out further states, from 0.0 up."]}}